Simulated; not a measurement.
{"formula": "Zr(Se2O5)(SeO4)", "space_group": "Cc", "property": "band gap", "method": {"name": "HSE06, without phonons or spin–orbit coupling, but for the values that name the coupling", "program": "dft", "known_error": "In our tests on crystals other than halides to which it gave 4 to 6 eV, HSE06 missed 14 measured band gaps by 0.4 eV on average, nearly always too narrow, and 28 edges of absorption by as much, either way."}, "notes": ["HSE06's band edges were sought on its k-mesh, at points where the ground state's bands lie at or near their edges, and where its own levels pointed to a narrower gap. So a place that symmetry doesn't fix is usually taken from those bands, and is only rough.", "Coordinates of k are in the reciprocal axes of the conventional cell."], "values": {"band_gap_eV": 4.92, "gap_type": "indirect", "valence_top_at": "zone-boundary point k = (0.5, 0.5, −0.5)", "conduction_bottom_at": "near k = (0.69, 0, 0.08)", "least_direct_gap_eV": 4.96, "least_direct_gap_at": "near k = (0.69, 0, 0.08)", "band_gap_with_spin_orbit_eV": 4.91}, "structure": {"cell": {"a": 14.005, "b": 7.192, "c": 9.847, "beta": 123.63}, "sites": [["Zr", "4a", 0, 0.1947, 0], ["Se", "4a", 0.066, 0.3986, 0.7338], ["Se", "4a", 0.2775, 0.0354, 0.7988], ["Se", "4a", 0.325, 0.4135, 0.6572], ["O", "4a", 0.0509, 0.3717, 0.1999], ["O", "4a", 0.0808, 0.3605, 0.913], ["O", "4a", 0.1483, 0.0429, 0.1435], ["O", "4a", 0.1897, 0.3477, 0.7655], ["O", "4a", 0.3239, 0.1631, 0.6848], ["O", "4a", 0.359, 0.1488, 0.323], ["O", "4a", 0.379, 0.3971, 0.5442], ["O", "4a", 0.4563, 0.2101, 0.0881], ["O", "4a", 0.4438, 0.4769, 0.8362]], "relaxed_in": "r²SCAN", "starting_structure": "a calculated one from the Alexandria database"}, "ground_state": {"method": "r²SCAN", "program": "dft", "energy_above_hull_meV_per_atom": 39, "band_gap_eV": 3.82, "magnetic_order": "none"}, "notes_on_the_results": {"notes": ["The gap with spin–orbit coupling is HSE06's, less the 0.01 eV that the coupling takes from the gap in r²SCAN on this structure."]}, "run_times": {"this_property": ["HSE06 single point with band energies (26 atoms, 16 k-points, bands at 4 k-points): 50 s on 16 vCPUs (AMD EPYC).", "r²SCAN+SOC single point with band energies (26 atoms, 30 k-points, with a search for the band edges over many further k-points): 1.7 min on 16 vCPUs (AMD EPYC).", "Together these used 40 vCPU-minutes.", "Of these, the runs added for a study of the band edges with spin–orbit coupling (methods run: r²SCAN+SOC) used 27 vCPU-minutes.", "A calculation may also rest on runs that weren't added for it."]}}